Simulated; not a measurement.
{"formula": "Li5VO4", "space_group": "P-1", "property": "magnetocrystalline anisotropy and orbital moments", "method": {"name": "r²SCAN with spin–orbit coupling, in the projected form, by second variation", "program": "dft", "known_error": "Our tests hardly cover such a crystal, and so don't give its error. r²SCAN has no unique form for spins that can tilt. On 60 random magnets with small cells, in the DFT code but with older PAW data and coarser k-meshes, the spin–orbit part in its multicollinear form, which we trust less, differed from the projected form's by a median of 21%, and had the other sign for 6. In the projected form, second variation came within 10% of self-consistent runs for 56 of the 58 of those that had both."}, "notes": ["Spin–orbit coupling is added to the collinear state by second variation. In r²SCAN the spin moments within atomic spheres are V ±1.50 μB. This calculation leaves out the U, so its moments and gap differ from the ground state's. Without spin–orbit coupling, and on a rough k-mesh, the gap is about 1.1 eV.", "An element's sites are numbered as they come in the structure.", "The remaining notes are on the crystal's structure and ground state.", "In our tests on oxides, the gap in r²SCAN with a U missed measured ones by 0.5 eV on average, and was about as often too wide as too narrow.", "r²SCAN+U can choose the wrong magnetic order, or give one to a crystal that really has none.", "With a U, an order of the d orbitals can distort a crystal far more than it really does."], "caution": "Some of these results are doubtful; see the notes after them.", "values": {"anisotropy_constant_MJ_per_m3": 0.072, "anisotropy_energy_meV_per_magnetic_atom": 0.037, "easy_axis": "[0 3 −4]", "hard_axis": "[1 0.44 0.29]", "direction_is_clear_of_the_known_error": false, "orbital_moments_μB": {"spins along [0 3 −4]": {"V": -0.038}, "spins along [1 −0.55 −0.38]": {"V": -0.033}}}, "structure": {"cell": {"a": 3.106, "b": 5.05, "c": 5.261, "alpha": 88.12, "beta": 88.49, "gamma": 88.94}, "sites": [["Li", "1a", 0, 0, 0], ["Li", "2i", 0.0057, 0.6224, 0.6753], ["Li", "2i", 0.4966, 0.6575, 0.1522], ["V", "1f", 0.5, 0, 0.5], ["O", "2i", 0.0128, 0.225, 0.6595], ["O", "2i", 0.4962, 0.7554, 0.8101]], "relaxed_in": "r²SCAN+U (U = 1 eV on V)", "starting_structure": "a calculated one from the Open Quantum Materials Database"}, "ground_state": {"method": "r²SCAN+U", "program": "dft", "energy_above_hull_meV_per_atom": 29, "magnetic_order": "antiferromagnetic"}, "notes_on_the_results": {"notes": ["In the calculated order, spins are opposed in all of the V–V pairs at 3.11 Å. The real crystal's pattern can be another.", "These values may be far off, even in sign, since it is an insulator whose V has 2 of one spin's d orbitals, and none of the other's, over 80% full.", "The easiest direction comes out as [0 3 −4]. Spins along [1 −0.55 −0.38] cost 0.0370 meV per magnetic atom more, and along [1 0.44 0.29], the hardest, 0.1854. The barrier between the first two is K = 0.072 MJ/m³. K is less than semilocal functionals usually miss by in an insulator, so which direction is easier isn't settled.", "In meV per magnetic atom, the energy along [1 −0.55 −0.38] less that along [0 3 −4] is made of +0.0266 from spin–orbit coupling in second variation and +0.0104 from the dipolar fields between the atoms (without a sample's shape). Half the change in each element's spin–orbit energy is Li +0.0000, V +0.0227, O +0.0038. That splits what two elements cause together equally between them, and would add up to the first part if second order were exact.", "Orbital moments are means over a site's atoms, projected on orthogonalised (Löwdin) atomic orbitals, in second variation, and positive where parallel to the atom's spin.", "The dipolar part is summed over the spin density of the run without spin–orbit coupling. It leaves out each atom's field on itself, taking an atom to be all the points that lie nearest to it. With touching spheres as the atoms, it would be +0.0098 meV per magnetic atom, in place of +0.0104.", "In its projected form, r²SCAN sees the spin density only along the direction that is being tested, so a tilt of the spins away from that direction has no exchange field.", "The finest k-mesh has 480 points, with a smearing of 0.05 eV. The directions are compared by their free energies at that smearing. The PAW data and the cutoff, of 594 eV, are the defaults of the DFT code.", "The anisotropy is for 0 K, and includes the dipolar energy. We haven't tested the orbital moments against measurements. The anisotropy belongs to the distorted crystal, and can be quite different in space group P2/m, with which the relaxation began.", "The remaining notes are on the crystal's structure and ground state.", "The crystal's relaxation began in space group P2/m with 10 atoms in the primitive cell, and didn't keep that symmetry."]}, "run_times": {"this_property": ["r²SCAN single point (20 atoms, 60 k-points, spin-polarised): 44 s on 4 vCPUs (Intel Xeon).", "NumPy and SciPy, dipolar sum over the spin density: 24 s on 4 vCPUs (Intel Xeon).", "r²SCAN single point with force-theorem magnetic anisotropy, continued from the converged state (20 atoms, 60 k-points, 480-point k-mesh for the non-self-consistent bands, spin-polarised): 9.2 min on 4 vCPUs (Intel Xeon).", "Together these used 41 vCPU-minutes."]}}